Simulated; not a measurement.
{"formula": "PrBr3", "space_group": "P6_3/m", "property": "orbital make-up of the electronic states", "method": {"name": "r²SCAN+rVV10, with Löwdin's projections of the states", "program": "our DFT code", "known_error": "In our tests on 61 crystals, our DFT code and VASP agreed within 0.05 eV on a centre and 1 point on a share nine times in ten, but another choice of orbitals often changes a share by 10 to 60% of itself, and typically moves a centre by 0.1 eV, or by 0.3 for an early metal's d and 0.7 for a metal's p."}, "notes": ["Our DFT code projects the states on free atoms' orbitals, made orthogonal by Löwdin's method, and our own script averages over energy, so counts and shares are approximate.", "A shell's centre is the mean energy of the middle 80% of its filled states, over all its element's atoms, and its marks are the means around their 10% and 90% points. Its count includes its share of the bonds, so a formally empty shell has one too.", "Energies are from the valence-band top, and states are counted down to −17 eV. A shell may have gaps between its marks, so its centre is a mean and needn't be a level. Weight in a distant band can pull a mark far out, and the centre too.", "The shares of the highest filled and the lowest empty state are means over any states that are degenerate with them. Those within 0.3 eV can differ, since a flatter band nearby can outweigh that state.", "The rest of the states lies in shells that aren't named, such as most elements' outer s, or in no orbital, as between the atoms. Most metals' empty p shells aren't projected on, so their neighbours' counts and shares take in part of that weight.", "The d shell of Pr is wide enough to take in part of the neighbours' states, so its weight in the filled states can be too high.", "These states are calculated without spin–orbit coupling, which would split Br 4p.", "The remaining notes are on the crystal's structure and ground state.", "Pr is calculated as trivalent, with its 4f electrons held in the core, so their moment and levels are left out. Its PAW file is pslibrary's, regenerated with an added f projector that was set by agreement with VASP.", "The gap in r²SCAN+rVV10 is usually too narrow, but the 4f levels that are left out, above all Pr's and Tb's, can really lie inside a wide gap, and make the real one narrower still."], "caution": "The crystal's structure or ground state is in some doubt; see the notes after the results.", "values": {"filled_shells": {"Pr 5d": {"electrons_per_atom": 1.7, "centre_eV": null, "lower_mark_eV": null, "upper_mark_eV": -0.7}, "Br 4p": {"electrons_per_atom": 5.4, "centre_eV": -1.59, "lower_mark_eV": -3.1, "upper_mark_eV": -0.3}}, "shares_within_0.3_eV_of_the_valence_band_top_percent": {"Br 4p": 96, "Pr 5d": 3, "the rest": 1}, "shares_within_0.3_eV_of_the_conduction_band_bottom_percent": {"Pr 5d": 82, "Br 4p": 9, "the rest": 10}, "shares_of_the_highest_filled_state_percent": {"Br 4p": 98, "Pr 5d": 1, "the rest": 1}, "shares_of_the_lowest_empty_state_percent": {"Pr 5d": 71, "Br 4p": 15, "the rest": 14}}, "structure": {"cell": {"a": 7.938, "c": 4.435}, "sites": [["Pr", "2c", "1/3", "2/3", 0.25], ["Br", "6h", 0.3842, 0.0859, 0.25]], "relaxed_in": "r²SCAN+rVV10", "starting_structure": "a measured one from the Crystallography Open Database"}, "ground_state": {"method": "r²SCAN+rVV10", "program": "our DFT code", "energy_above_hull_meV_per_atom": 0, "magnetic_order_without_4f_moments": "none"}, "notes_on_the_results": {"notes": ["Part of Pr 5d lies far down, among the s bands, which pull its lower mark down to −11.8 eV, and can pull its centre too, which comes out at −2.86 eV, so neither is given as a value.", "The remaining notes are on the crystal's structure and ground state.", "Only estimates put some other structures of this formula higher, so one may still be lower. They rest partly on a stored DFT result in VASP's r²SCAN, shifted by a fit to the scale of our DFT code's r²SCAN+rVV10, and partly on a structure that a learned potential relaxed, and DFT didn't."]}, "run_times": {"this_property": ["Our DFT code, r²SCAN+rVV10 single point with density of states (8 atoms, 96 k-points, 832-point k-mesh for the density of states): 11 s on 16 vCPUs (AMD EPYC)."]}}